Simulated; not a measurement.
{"formula": "Nb9O21(PO4)", "space_group": "C2", "property": "Bader charges", "method": {"name": "r²SCAN, with Bader's analysis of the density", "program": "our DFT code", "known_error": "In our tests on over 100 crystals, our DFT code's and VASP's mean charges of an element differed by 0.01 e in the median, and by about 0.3 e at most, in perchlorates, where our DFT code's match a calculation with all the electrons."}, "notes": ["Sites are numbered by element in the order of the structure's list, and are given only where an element's atoms differ by 0.05 e or more.", "A Bader charge is not an oxidation state: in a salt it's usually smaller, and in an alloy it also counts how the atoms share the space.", "Our own script averages the atoms' charges, and gives any maximum of the density on a bond between two like atoms of a non-metal or metalloid to those atoms.", "The remaining notes are on the crystal's structure and ground state.", "The gap in r²SCAN is typically 20 to 30% too narrow, by our tests."], "values": {"mean_charges_e": {"Nb": 2.91, "P": 3.9, "O": -1.2}, "charges_of_unlike_sites_e": {"Nb1": 2.97, "Nb2": 2.9, "Nb3": 2.9, "Nb4": 2.9, "Nb5": 2.9, "O1": -1.1, "O2": -1.09, "O3": -1.47, "O4": -1.11, "O5": -1.47, "O6": -1.23, "O7": -1.11, "O8": -1.22, "O9": -1.22, "O10": -1.13, "O11": -1.09, "O12": -1.13, "O13": -1.23}, "mean_basin_volumes_Å3": {"Nb": 9.3, "P": 2.7, "O": 14.9}}, "structure": {"cell": {"a": 22.137, "b": 3.833, "c": 15.653, "beta": 135}, "sites": [["Nb", "2a", 0, 0, 0], ["Nb", "4c", 0.1091, 0.9504, 0.891], ["Nb", "4c", 0.1134, 0.9526, 0.4427], ["Nb", "4c", 0.1707, 0.4612, 0.7841], ["Nb", "4c", 0.2182, 0.9632, 0.3273], ["P", "2b", 0, 0.207, 0.5], ["O", "2a", 0, 0.4699, 0], ["O", "4c", 0.0108, 0.9468, 0.2911], ["O", "4c", 0.0505, 0.4257, 0.6156], ["O", "4c", 0.0529, 0.9592, 0.9369], ["O", "4c", 0.065, 0.9882, 0.5145], ["O", "4c", 0.1126, 0.4483, 0.8609], ["O", "4c", 0.116, 0.9632, 0.1689], ["O", "4c", 0.1447, 0.4664, 0.4894], ["O", "4c", 0.1554, 0.9476, 0.8001], ["O", "4c", 0.1755, 0.9743, 0.3957], ["O", "4c", 0.2196, 0.4667, 0.7304], ["O", "4c", 0.2201, 0.9391, 0.0447], ["O", "4c", 0.2482, 0.9657, 0.6356]], "relaxed_in": "r²SCAN", "starting_structure": "a calculated one from the Materials Project"}, "ground_state": {"method": "r²SCAN", "program": "our DFT code", "energy_above_hull_meV_per_atom": 0, "magnetic_order": "none"}, "notes_on_the_results": {"notes": ["The basins leave out 2% of the cell, where the density is under 0.001 electrons per bohr³."]}, "run_times": {"this_property": ["Our DFT code, r²SCAN single point with Bader charges (35 atoms, 80 k-points): 31 s on 16 vCPUs (AMD EPYC)."]}}